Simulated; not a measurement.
{"formula": "BaCu2F8", "space_group": "I422", "property": "magnetic ground state among collinear orders", "method": {"name": "r²SCAN", "program": "dft", "known_error": "On insulators without a U in our tests, it told rightly whether a magnet has a net moment or is an antiferromagnet in 124 of 135, missed measured ordered moments by 0.4 μB on average, and gave an order to 9 of 22 that really have none. Its competing phases and elements may have used any of our builds. Put on one zero, their energies agreed within 0.13 meV per atom in nine of ten, but about one magnetic run in fifty ended in another state."}, "notes": ["In our tests on oxides and fluorides of Cu or Ag that is beyond divalent, the gap in r²SCAN was typically 45 to 65% narrower than HSE06's, which may itself be too wide."], "structure": {"cell": {"a": 5.521, "c": 11.716}, "sites": [["Ba", "2a", 0, 0, 0], ["Cu", "4d", 0, 0.5, 0.25], ["F", "16k", 0.1582, 0.3388, 0.855]], "relaxed_in": "r²SCAN", "starting_structure": "a calculated one, made by putting other elements into a structure from the Materials Project or the Crystallography Open Database and relaxing it with the learned potential PET-OMat"}, "values": {"magnetic_order": "none", "kind_of_order_is_decided_in_this_method": true, "net_moment_μB_per_formula_unit": 0.0}, "ground_state": {"method": "r²SCAN", "program": "dft", "energy_above_hull_meV_per_atom": 90}, "notes_on_the_results": {"notes": ["Another structure of this formula, one built by analogy with a form of BaAu₂F₈, in space group I-4, lies 27 meV per atom below the crystal.", "No moments survive from a start with parallel spins."]}}